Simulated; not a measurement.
{"formula": "LaRhC2", "space_group": "P4_1", "property": "surface energy and work function", "of": {"face": "(1 0 0)", "termination": "La2C, with Rh2C3 at 0.76 Å beneath it as cut"}, "method": {"name": "r²SCAN on a slab", "program": "dft", "known_error": "In our r²SCAN tests, work functions were 0.2 eV too low on average and up to 0.7 (37 faces of 16 crystals), and five elements' mean surface energies within 21% of measurement; compounds' are untested."}, "notes": ["The surface stress is rough: in our test on one face of a metal, it went from 0.8 to 1.9 N/m with the mesh and the thickness.", "The cut breaks 26.2 La–C (2.83 to 2.94 Å), 16.4 La–Rh (3.13 to 3.21 Å) and 3.3 Rh–C (2.08 Å) bonds per nm², for the two new faces together.", "The slab is bare and stoichiometric. A learned potential (PET-OMat) chose its cut and starting positions, from which r²SCAN relaxed it. A reconstruction may have been missed, and no other thickness was tried."], "caution": "The crystal's structure or ground state is in some doubt; see the notes after the results.", "values": {"surface_energy_J_per_m2": 1.69, "work_function_eV": 3.32, "tensile_surface_stress_averaged_over_directions_N_per_m": 0.6, "outer_atoms_move_out_from_slab_middle_A": {"La": {"least": -0.3, "greatest": -0.18}, "C": -0.03}}, "structure": {"cell": {"a": 3.981, "c": 15.32}, "sites": [["La", "4a", 0.1509, 0.1501, 0], ["Rh", "4a", 0.34, 0.3512, 0.5938], ["C", "4a", 0.1561, 0.6554, 0.1373], ["C", "4a", 0.3317, 0.3521, 0.4589]], "relaxed_in": "r²SCAN", "starting_structure": "a calculated one from the Materials Project", "slab": {"atoms": 48, "thickness_A": 11.9, "surface_cell": {"a": 3.98, "b": 15.32, "gamma": 90.0}}}, "ground_state": {"method": "r²SCAN", "program": "dft", "energy_above_hull_meV_per_atom": 0, "magnetic_order": "none"}, "notes_on_the_results": {"notes": ["Another cut of this face gives 1.63 J/m².", "The remaining notes are on the crystal's structure and ground state.", "The ground state's bands, in r²SCAN, touch or overlap only slightly, and that functional can close a real gap."]}, "run_times": {"this_property": ["The learned potential PET-OMat, first guess at the structure, which DFT may not use (16 atoms): 7 s on 4 vCPUs (Intel Xeon).", "The learned potential PET-OMat, screening and relaxations of candidate slabs, 4 runs (at most 112 atoms): from 45 s (1 face) to 14 min (12 faces) on 16 vCPUs, summing to 17 min.", "r²SCAN relaxation in a fixed cell, 5 runs (cell with vacuum): from 68 s (16 atoms, 100 k-points, 7 steps) to 3.9 min (64 atoms, 21 k-points, 7 steps) on 16 vCPUs (AMD EPYC), summing to 12 min.", "r²SCAN single point, 9 runs: from 36 s (16 atoms, 980 k-points) to 3.1 min (64 atoms, 40 k-points, cell with vacuum) on 16 vCPUs (AMD EPYC), summing to 15 min.", "r²SCAN single point with band energies (64 atoms, 40 k-points, bands at 22 k-points, cell with vacuum): 4.8 min on 16 vCPUs (AMD EPYC).", "Together these used 13 vCPU-hours.", "These runs were for 5 cuts of its faces together."]}}